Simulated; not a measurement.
{"formula": "BaGeSi3O9", "space_group": "P-6c2", "property": "point defect", "of": {"defect": "Ba vacancy"}, "method": {"name": "HSE06 supercell at one k-point, with the atoms held where r²SCAN left them after a search in PBEsol, and corrected for its size", "program": "VASP 6.6.1, with our DFT code for the band gap and the permittivities, and pydefect 0.10.1 for the correction", "known_error": "This sort of defect wasn't checked systematically, but donors' levels deeper than 0.1 eV were 0.3 eV from measured ones on average, and anion vacancies' 0.5 eV; it binds localised holes less deeply than our study in r²SCAN, by up to 2 eV in the widest gaps."}, "notes": ["Charges from +2 to −2 were calculated, in a supercell of 84 atoms whose images lie 9.6 Å apart. There, at one mean-value k-point, away from Γ, VASP relaxed eight defect structures with PBEsol, and then, with r²SCAN, the best at each charge that the defect held. A relaxation stops, often at its first step in the second functional, once it is predicted to gain under 4 meV more in the first or 8 meV in the second, and that gain is counted. One that runs out of steps may have up to 50 meV left. The size correction (after Kumagai and Oba) uses a static permittivity of 7.6 to 8.5 by axis.", "At a charge of 0 or above, the vacancy's holes can bond the anions around it in many ways. So further starting structures brought those anions together, or moved one towards the empty site. The most promising new structures, if any, were also relaxed in r²SCAN, and count where it finds them clearly lower. A still lower one isn't ruled out.", "The remaining notes are on the crystal's structure and ground state.", "The gap in r²SCAN is typically 20 to 30% too narrow, by our tests."], "caution": "Some of these results are doubtful; see the notes after them.", "values": {"host_band_gap_eV": 6.0, "stable_charges": [0, -1, -2], "further_charges_may_be_stable": true, "transition_levels": [{"charges": "0/-1", "above_valence_band_eV": null, "below_conduction_band_eV": null}, {"charges": "-1/-2", "above_valence_band_eV": 0.96, "below_conduction_band_eV": 5.04}]}, "structure": {"cell": {"a": 6.599, "c": 9.572}, "sites": [["Ba", "2a", 0, 0, 0], ["Ge", "2c", "1/3", "2/3", 0], ["Si", "6k", 0.4529, 0.039, 0.25], ["O", "6k", 0.4075, 0.2635, 0.25], ["O", "12l", 0.1013, 0.4281, 0.1097]], "relaxed_in": "r²SCAN", "starting_structure": "a calculated one from the Materials Cloud three-dimensional crystals database, as copied in the data set Massive Atomic Diversity"}, "ground_state": {"method": "r²SCAN", "program": "our DFT code", "energy_above_hull_meV_per_atom": 0, "magnetic_order": "none"}, "notes_on_the_results": {"notes": ["VASP then ran HSE06 on two of the defect's structures and on the perfect cell, with the atoms held. Those are the states that were stable in r²SCAN or might become so, and the hybrid hasn't tested any other charge. The valence-band top is the perfect cell's highest level, moved by r²SCAN's step from its k-point to the true top, and the gap of 6.0 eV is HSE06's by our DFT code.", "As the Fermi level rises through the gap, the defect's charge goes from 0 to −1, then −2. (0/−1) isn't settled: at a charge of 0, a further hole may well be held like the one before it, but this method can't show by how much. (−1/−2) lies 0.96 eV above the valence-band top and 5.04 eV below the conduction-band bottom. It isn't known whether the defect can turn positive.", "Counting from the valence-band top, the study from r²SCAN's energies, in the same gap, has (0/−1) not settled; (−1/−2) at 1.90 eV. That study's energy at a charge of −1 isn't plain r²SCAN's, whose self-interaction tends to spread a carrier. The trapped hole's energy is taken from its orbital, as calculated in the same structure without that carrier.", "At a charge of −2, its 12 nearest O (at first 2.76 to 3.36 Å away) move about 0.05 Å outwards. At a charge of −1, with one unpaired electron and 70% of the atoms' spin on one O, its 12 nearest O (at first 2.76 to 3.36 Å away) move about 0.05 Å outwards.", "With self-interaction taken out, the study in r²SCAN traps a hole 1.90 eV from the valence-band top, at a charge of −1. Methods can differ by half an eV or more on such a carrier, even on one structure.", "HSE06 often makes so wide a gap too narrow, by a few tenths of an eV or, in the widest, by over 2 eV, so levels may lie further from one edge or both than is given, and one just inside the true gap may be missed."]}, "run_times": {"this_property": ["Our DFT code, r²SCAN single point (28 atoms, 48 k-points): 13 s on 4 vCPUs (AMD EPYC).", "Our DFT code, HSE06 single point with band energies (28 atoms, 18 k-points, bands at 1 k-point): 77 s on 16 vCPUs (AMD EPYC).", "Our DFT code, r²SCAN single point with band energies (28 atoms, 75 k-points, bands at 4 k-points): 19 s on 4 vCPUs (AMD EPYC).", "Our DFT code, r²SCAN DFPT Γ-point phonons, permittivity and Born charges with their ground state (28 atoms, 48 k-points, further k-points of its own for the field's response): 85 s on 16 vCPUs (AMD EPYC).", "pydefect, finite-size charge corrections, 13 runs: 2 to 3 s each on 4 vCPUs, summing to 29 s.", "Its runs, timed or not, include those on the perfect crystal, and the semilocal search for the defect's structures."]}}